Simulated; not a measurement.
{"formula": "Ti3Fe8Sn", "space_group": "R3m", "property": "relaxed structure and formation energy", "method": {"name": "r²SCAN", "program": "dft", "known_error": "On magnetic metals in our tests, it missed measured formation enthalpies by 0.08 eV per atom and volumes by 2% on average. Its competing phases and elements may have used any of our builds. Put on one zero, their energies agreed within 0.13 meV per atom in nine of ten, but about one magnetic run in fifty ended in another state."}, "notes": ["A learned potential took the relaxation's first steps, and DFT finished it. No distortion of lower symmetry was looked for, except any that an order of spins or orbitals brings, so the crystal may be unstable against one.", "The values with spin–orbit coupling rest on a further run, with no atom moved and the spins started along c. All the others leave it out.", "The hull is built from a list of measured and predicted phases of these elements, in the same method. Most of those were relaxed by a learned potential and then loosely by DFT, which in a few left the potential's cell as it was.", "In our tests the cohesive energies of 22 transition metals missed by 0.4 eV per atom on average, and a compound carries its elements' errors in proportion.", "The states at the Fermi level are averaged over about 0.1 eV.", "A label such as Ti1 counts that element's sites, in the structure's order.", "Our list of phases has no other structure of this formula, so none was compared.", "r²SCAN puts the magnetic metals Cr, Fe and Co too low in energy beside many of their compounds, so one that has been made can seem unstable, most of all where that element is among its competing phases. In our tests, the formation energies of CoSb, Co₂P, Zr₂Co, HfCo₂, FeGe, FeSi and Cr₃Si lay about 0.1 to 0.2 eV per atom above measured ones, but those of Pt's alloys with Cr or Fe (CrPt₃, FePt, FePt₃ and Fe₃Pt) lay about as far below. r²SCAN puts grey tin, the reference for Sn, about 0.1 eV per atom too far below white tin, the metal (against the real difference in Mehl et al., arXiv:2010.07168). So a metal's formation energy can be about 0.1 eV too high for each Sn atom, as our fit to measured intermetallics also finds, with a wide scatter. That changes its energy above the hull only where elemental Sn is a competing phase.", "r²SCAN can give a metal moments that are too large, or that the real one lacks, and can choose the wrong order."], "structure": {"cell": {"a": 4.864, "c": 23.9}, "sites": [["Ti", "3a", 0, 0, 0], ["Ti", "3a", 0, 0, 0.1252], ["Ti", "3a", 0, 0, 0.5], ["Fe", "3a", 0, 0, 0.3123], ["Fe", "3a", 0, 0, 0.8118], ["Fe", "9b", 0.1661, 0.8339, 0.3967], ["Fe", "9b", 0.1676, 0.8324, 0.8939], ["Sn", "3a", 0, 0, 0.6251]], "relaxed_in": "r²SCAN", "before_relaxation": {"source": "a guess, made by putting other elements into another crystal's structure, and relaxing or resizing it with learned potentials", "space_group": "R3m", "cell": {"a": 4.854, "c": 23.815}, "sites": [["Ti", "3a", 0, 0, 0], ["Ti", "3a", 0, 0, 0.1245], ["Ti", "3a", 0, 0, 0.4987], ["Fe", "3a", 0, 0, 0.3121], ["Fe", "3a", 0, 0, 0.8114], ["Fe", "9b", 0.1661, 0.8339, 0.3962], ["Fe", "9b", 0.167, 0.833, 0.8937], ["Sn", "3a", 0, 0, 0.6241]]}}, "values": {"formation_energy_eV_per_atom": -0.174, "energy_above_hull_meV_per_atom": 0, "cohesive_energy_eV_per_atom": 4.73, "band_gap_eV": 0.0, "states_at_fermi_level_per_eV_per_atom": 0.54, "unenhanced_sommerfeld_coefficient_mJ_per_K2_per_mol_of_atoms": 1.27, "density_g_per_cm3": 7.21, "volume_Å3_per_atom": 13.6, "magnetic_order": "ferrimagnetic", "kind_of_order_is_decided_in_this_method": true, "net_moment_μB_per_formula_unit": 15.36, "formation_energy_with_spin_orbit_eV_per_atom": -0.174, "band_gap_with_spin_orbit_eV": 0.0, "states_at_fermi_level_with_spin_orbit_per_eV_per_atom": 0.51, "dimensions_of_bonding": 3, "is_polar": true, "nearest_neighbours_Å": {"Fe–Fe": 2.41, "Ti–Fe": 2.81, "Fe–Sn": 2.85}, "neighbours": {"Ti1": "12 Fe (3 at 2.85, 6 at 2.87 and 3 at 2.90 Å), 3 Sn at 2.98 Å and 1 Ti at 2.99 Å", "Ti2": "12 Fe (3 at 2.81 and 9 at 2.85 Å) and 4 Ti (3 at 2.98 and 1 at 2.99 Å)", "Ti3": "12 Fe (6 at 2.83, 3 at 2.84 and 3 at 2.85 Å), 3 Ti at 2.98 Å and 1 Sn at 2.99 Å", "Fe1": "6 Fe (3 at 2.45 and 3 at 2.47 Å), 3 Sn at 2.85 Å and 3 Ti at 2.85 Å [icosahedron]", "Fe2": "6 Fe (3 at 2.41 and 3 at 2.42 Å) and 6 Ti at 2.85 Å [icosahedron]", "Fe3": "6 Fe at 2.41 to 2.45 Å, 5 Ti (1 at 2.84, 2 at 2.85 and 2 at 2.87 Å) and 1 Sn at 2.88 Å [icosahedron]", "Fe4": "6 Fe (3 at 2.42, 2 at 2.44 and 1 at 2.47 Å), 4 Ti (1 at 2.81, 2 at 2.83 and 1 at 2.90 Å) and 2 Sn at 2.88 Å [icosahedron]", "Sn": "12 Fe (3 at 2.85 and 9 at 2.88 Å) and 4 Ti (3 at 2.98 and 1 at 2.99 Å)"}, "lowest_mixture_of_other_formulas": [{"formula": "TiFe2", "space_group": "Fd-3m", "share_of_atoms": 0.45, "formation_energy_eV_per_atom": -0.218, "structure_is_by_analogy": true}, {"formula": "Fe", "share_of_atoms": 0.367}, {"formula": "Ti6Sn5", "space_group": "P6_3/mmc", "share_of_atoms": 0.183, "formation_energy_eV_per_atom": -0.397, "structure_is_from": "the Materials Project"}], "energy_above_that_mixture_meV_per_atom": -3}, "notes_on_the_results": {"notes": ["The formation energy is relative to ω-Ti (lower in r²SCAN than its usual form), ferromagnetic bcc Fe and grey Sn.", "The TiFe₂ in the mixture lies 7 meV per atom below a measured form, which is in space group P6_3/mmc (COD 1539904).", "The relaxed crystal is itself among the listed phases, one built by analogy with a form of Hf₃Fe₈Sn."]}, "run_times": {"relaxation_and_ground_state": ["The learned potential PET-OMat, first guess at the structure, which DFT may not use (12 atoms): 10 s on 4 vCPUs (AMD EPYC).", "r²SCAN single point (12 atoms, 64 k-points, spin-polarised): 44 s on 4 vCPUs (AMD EPYC).", "r²SCAN relaxation, 2 runs (12 atoms, 256 k-points, spin-polarised): 20 s (5 steps) and 57 s (6 steps) on 16 vCPUs (AMD EPYC).", "r²SCAN single point, 18 runs (12 atoms, 256 k-points, light settings): from 15 s to 57 s (spin-polarised) on 4 vCPUs (AMD EPYC), summing to 9.5 min.", "r²SCAN single point, 38 runs (spin-polarised): from 13 s (24 atoms, 128 k-points, light settings) to 50 s (12 atoms, 500 k-points) on 16 vCPUs (AMD EPYC), summing to 14 min.", "r²SCAN single point with band energies (12 atoms, 500 k-points, bands at 154 k-points, spin-polarised): 34 s on 16 vCPUs (AMD EPYC).", "r²SCAN single point with density of states (12 atoms, 108 k-points, 864-point k-mesh for the density of states, spin-polarised): 19 s on 16 vCPUs (AMD EPYC).", "r²SCAN+SOC single point with density of states (12 atoms, 108 k-points, 864-point k-mesh for the density of states): 51 s on 16 vCPUs (AMD EPYC).", "Together these used 5.2 vCPU-hours."]}}